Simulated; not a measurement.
{"formula": "Sc2As", "space_group": "P4/nmm", "property": "magnetic ground state among collinear orders", "method": {"name": "r²SCAN", "program": "dft", "known_error": "On metals with no moment on V to Ni or in an f shell in our tests, it told rightly whether a magnet has a net moment or is an antiferromagnet in 4 of 7, gave moments to 7 of 18 that have no magnetic order, and made weak magnets' moments several times too large. Its competing phases and elements may have used any of our builds. Put on one zero, their energies agreed within 0.13 meV per atom in nine of ten, but about one magnetic run in fifty ended in another state."}, "notes": ["The moments are spins alone, and a site's is that within a sphere whose radius is about 0.4 of its atom's shortest bond.", "A label such as Sc1 counts that element's sites, in the structure's order.", "The polarisation is averaged over about 0.1 eV."], "caution": "Some of these results are doubtful; see the notes after them.", "structure": {"origin_choice": 2, "cell": {"a": 3.991, "c": 7.487}, "sites": [["Sc", "2a", 0.75, 0.25, 0], ["Sc", "2c", 0.25, 0.25, 0.3542], ["As", "2c", 0.25, 0.25, 0.7221]], "relaxed_in": "r²SCAN", "starting_structure": "a calculated one from the Open Quantum Materials Database"}, "values": {"magnetic_order": "ferromagnetic", "kind_of_order_is_decided_in_this_method": false, "net_moment_μB_per_formula_unit": 0.33, "magnetisation_T": 0.064, "site_moments_μB": {"Sc1": 0.27}, "spin_polarisation_at_fermi_level_percent": 13, "list_of_orders": [{"order": "parallel spins", "energy_meV_per_magnetic_atom": 0}, {"order": "spins opposed in none of the Sc1–Sc1 pairs at 2.82 Å, none at 3.99 Å and all at 7.49 Å", "energy_meV_per_magnetic_atom": 1.1}, {"order": "spins opposed in half of the Sc1–Sc1 pairs at 2.82 Å, all at 3.99 Å and all at 7.49 Å (0.2 μB on Sc)", "energy_meV_per_magnetic_atom": 10.7}, {"order": "spins opposed in half of the Sc1–Sc1 pairs at 2.82 Å, all at 3.99 Å and none at 7.49 Å (0.2 μB on Sc)", "energy_meV_per_magnetic_atom": 13.9}]}, "ground_state": {"method": "r²SCAN", "program": "dft", "energy_above_hull_meV_per_atom": 2}, "notes_on_the_results": {"notes": ["By their coarse meshes of k-points, the list's energies can be several meV off.", "The magnetic order is undecided, since the lowest states are too close to rank with confidence. One of them has opposed spins and no net moment, and the values are for another. DFT often gives a metal weak moments that the real one lacks, so this one's may not be real.", "This is the lowest state found from ten collinear starts. The list's distances and energies, per magnetic atom, are from rougher runs with fewer k-points, on the structure relaxed from parallel spins. With the full k-points, and relaxed only where that promised a gain, the best other state lies 0.9 meV per magnetic atom higher. The list leaves out further states, from +14.0 up. The atoms that count as magnetic here are half of the Sc."]}}